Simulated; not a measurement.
{"formula": "TaCrP", "space_group": "Pnma", "property": "magnetic ground state among collinear orders", "method": {"name": "r²SCAN", "program": "dft", "known_error": "On metals of V to Ni other than oxides and halides in our tests, it told rightly whether a magnet has a net moment or is an antiferromagnet in 82 of 96, made strong magnets' net moments 14% too large on average, and gave moments to 13 of 22 that have no magnetic order."}, "notes": ["The moments are spins alone, and a site's is that within a sphere whose radius is about 0.4 of its atom's shortest bond.", "The values with spin–orbit coupling rest on a further run, with no atom moved and the spins started along c. All the others leave it out.", "The polarisation is averaged over about 0.1 eV.", "Moments that are too large can reverse the polarisation's sign, as they do in iron.", "In our tests r²SCAN made most magnetic metals' net moments too large, a few by over half. A weak moment can be several times too large, and even a large one may not be real."], "caution": "Some of these results are doubtful; see the notes after them.", "structure": {"cell": {"a": 6.244, "b": 3.512, "c": 7.36}, "sites": [["Ta", "4c", 0.03, 0.25, 0.1719], ["Cr", "4c", 0.1435, 0.25, 0.5614], ["P", "4c", 0.2695, 0.25, 0.8688]], "relaxed_in": "r²SCAN", "starting_structure": "a calculated one from the Materials Project"}, "values": {"magnetic_order": "ferromagnetic", "kind_of_order_is_decided_in_this_method": true, "net_moment_μB_per_formula_unit": 1.81, "magnetisation_T": 0.52, "site_moments_μB": {"Ta": -0.05, "Cr": 1.69}, "spin_polarisation_at_fermi_level_percent": 2, "with_spin_orbit": {"sizes_of_spin_moments_μB": {"Cr": 1.67}, "net_spin_moment_μB_per_formula_unit": 1.77}, "without_it_on_the_same_k_points": {"sizes_of_spin_moments_μB": {"Cr": 1.67}, "net_spin_moment_μB_per_formula_unit": 1.78}, "list_of_orders": [{"order": "parallel spins", "energy_meV_per_magnetic_atom": 0}, {"order": "spins opposed in none of the Cr–Cr pairs at 2.67 Å and half at 4.18 Å", "energy_meV_per_magnetic_atom": 43}, {"order": "spins opposed in none of the Cr–Cr pairs at 2.67 Å and all at 4.18 Å", "energy_meV_per_magnetic_atom": 58}, {"order": "spins opposed in all of the Cr–Cr pairs at 2.67 Å and half at 4.18 Å", "energy_meV_per_magnetic_atom": 73}]}, "ground_state": {"method": "r²SCAN", "program": "dft", "energy_above_hull_meV_per_atom": 0}, "notes_on_the_results": {"notes": ["By their coarse meshes of k-points, the list's energies can be several meV off.", "This is the lowest state found from 19 collinear starts. The list's distances and energies, per Cr, are from rougher runs with fewer k-points, on the structure relaxed from parallel spins. With the two compared states relaxed and with the full k-points, the best other state lies 40 meV per Cr higher. The list leaves out further states, from +84 up."]}}